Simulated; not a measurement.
{"title": "The residual resistivity of amorphous Ir35Ti65", "composition, at.%": {"Ir": 35.0, "Ti": 65.0}, "series": ["The residual resistivity of amorphous Ir–Ti"], "method": "The Kubo–Greenwood formula, summed by our own script on the levels and velocities of plane-wave PAW DFT in VASP 6.6.1, in r²SCAN, PBEsol and LDA, all on structures that PBEsol relaxed at 400 eV on 2×2×2 k-points. Each method has one self-consistent run on each cell, on 8 other inequivalent k-points, at 400 eV, with a Gaussian smearing of 0.1 eV and the PBE PAW datasets Ti_pv and Ir. The runs have no spin, and no moments were tried. A periodic cell conducts perfectly by itself, so each one's conductivity, as a mean over directions, was summed with an added scattering rate η of 0.1 to 0.5 eV (a Lorentzian's half width), and fitted to 1/(ρ + aη) + cη. The result is the cells' mean ρ, and the extrapolation is our own. The atoms are at rest, so it leaves out phonons, as well as grain boundaries, surfaces, spin–orbit coupling and localisation beyond the cell.", "structures found by": "Three glasses of 140 atoms in a cube were quenched on the learned potential PET-MAD-XS, which has no spin, with every mass set to 40 u. Each random packing was held at 4200 K for 4 ps, cooled to 1260 K at a fixed volume, in 20 ps, and then further at zero pressure. The learned potential PET-MAD relaxed its atoms, and PBEsol then relaxed those and its volume. That is a far faster quench than any real one, and a deposited film may be less dense, differently ordered, partly crystalline or of several phases.", "our tests": "We haven't tested the size of the glass's cell, or the speed of its quench.", "lab check": "This method missed its lab check on glasses. r²SCAN (or PBEsol, for one with moments) was off by a factor of 1.5 on average, where our limit for passing is 1.35, against the measured resistivities of 14 amorphous alloys of transition metals with Si, Al or N. It was too low for 12 of them, and sevenfold too low for the richest in Si. It also put two of Ti with Si in the wrong order, among three pairs that differ only in composition. All were of two elements, only one had N, and none had Cu, Ru, Rh, Ir, B, C, O or two transition metals.", "results": {"r²SCAN": {"the residual resistivity, in µΩ·cm": 183, "the same from each cell alone, µΩ·cm": [190, 176, 184], "the same from η of 0.2 to 0.6 eV, µΩ·cm": 181, "states at the Fermi level, per eV and atom": 0.95}, "PBEsol": {"the residual resistivity, in µΩ·cm": 162, "the same from each cell alone, µΩ·cm": [166, 157, 162], "the same from η of 0.2 to 0.6 eV, µΩ·cm": 160, "states at the Fermi level, per eV and atom": 1.1}, "LDA": {"the residual resistivity, in µΩ·cm": 156, "the same from each cell alone, µΩ·cm": [160, 151, 156], "the same from η of 0.2 to 0.6 eV, µΩ·cm": 155, "states at the Fermi level, per eV and atom": 1.1}}, "the methods' range, as % of their mean": 16, "each element's rough share of the states at the Fermi level within the atoms' spheres, in r²SCAN, %": {"Ir": 22, "Ti": 78}, "the relaxed cells, in PBEsol": {"density, g/cm³": 10.4, "shortest and typical distance from an atom of the first element to the nearest of the second, Å": {"Ir–Ir": [2.59, 2.79], "Ir–Ti": [2.36, 2.5], "Ti–Ti": [2.51, 2.73]}}, "the first cell": {"vectors, Å": [[13.035, 0.0, 0.0], [0.0, 13.035, 0.0], [0.0, 0.0, 13.035]], "atoms, Å": [["Ti", 1.28, 8.15, 7.51], ["Ti", 5.96, 8.53, 10.64], ["Ti", 0.91, 4.57, 4.14], ["Ti", 2.76, 10.32, 2.76], ["Ti", 0.92, 8.38, 2.0], ["Ti", 4.35, 11.85, 5.31], ["Ti", 10.55, 3.82, 0.63], ["Ti", 9.2, 3.62, 11.21], ["Ti", 11.44, 8.09, 0.57], ["Ti", 10.94, 8.3, 10.8], ["Ti", 12.15, 0.78, 0.94], ["Ti", 0.77, 1.22, 8.52], ["Ti", 12.7, 0.31, 11.18], ["Ti", 7.62, 2.33, 0.22], ["Ti", 7.65, 5.09, 4.74], ["Ti", 9.86, 0.88, 9.72], ["Ti", 0.02, 4.23, 8.75], ["Ti", 6.24, 12.8, 0.2], ["Ti", 9.95, 3.12, 4.94], ["Ti", 3.83, 1.17, 9.11], ["Ti", 5.66, 5.68, 6.87], ["Ti", 4.23, 1.71, 0.72], ["Ti", 4.47, 8.4, 7.98], ["Ti", 10.82, 6.11, 4.52], ["Ti", 8.22, 6.95, 10.94], ["Ti", 0.19, 10.3, 10.05], ["Ti", 12.4, 5.68, 11.73], ["Ti", 11.94, 6.61, 7.29], ["Ti", 0.87, 2.72, 6.32], ["Ti", 5.46, 3.04, 5.1], ["Ti", 8.26, 8.15, 0.78], ["Ti", 1.55, 12.36, 4.76], ["Ti", 6.3, 3.81, 2.44], ["Ti", 0.58, 3.05, 1.98], ["Ti", 0.2, 10.77, 7.13], ["Ti", 9.87, 6.27, 2.04], ["Ti", 7.43, 10.92, 11.53], ["Ti", 0.54, 7.18, 4.75], ["Ti", 7.22, 10.06, 3.98], ["Ti", 9.93, 10.11, 2.09], ["Ti", 4.41, 11.57, 8.05], ["Ti", 0.23, 7.01, 9.64], ["Ti", 3.25, 4.38, 5.89], ["Ti", 12.48, 1.46, 4.06], ["Ti", 2.84, 8.34, 10.52], ["Ti", 12.59, 5.86, 1.74], ["Ti", 1.54, 6.76, 12.75], ["Ti", 12.8, 3.07, 12.18], ["Ti", 6.62, 4.45, 11.23], ["Ti", 5.99, 0.87, 7.35], ["Ti", 5.38, 11.56, 2.59], ["Ti", 11.88, 10.83, 12.74], ["Ti", 7.59, 11.9, 6.08], ["Ti", 2.54, 4.12, 0.01], ["Ti", 3.47, 12.72, 11.73], ["Ti", 3.03, 5.89, 8.6], ["Ti", 5.88, 12.72, 10.13], ["Ti", 11.85, 11.37, 4.68], ["Ti", 7.77, 2.04, 4.3], ["Ti", 7.66, 5.16, 8.82], ["Ti", 8.59, 9.42, 6.67], ["Ti", 11.32, 1.99, 7.25], ["Ti", 3.81, 0.65, 3.33], ["Ti", 3.52, 3.74, 2.79], ["Ti", 9.98, 0.38, 4.91], ["Ti", 4.21, 6.14, 11.73], ["Ti", 9.8, 4.88, 7.03], ["Ti", 7.0, 2.35, 9.4], ["Ti", 8.65, 1.31, 6.97], ["Ti", 9.65, 7.47, 8.44], ["Ti", 5.65, 8.59, 2.23], ["Ti", 0.11, 11.15, 2.19], ["Ti", 10.25, 11.78, 7.29], ["Ti", 6.22, 7.68, 5.2], ["Ti", 9.8, 1.69, 2.38], ["Ti", 2.69, 9.73, 5.99], ["Ti", 3.22, 7.51, 3.6], ["Ti", 10.65, 5.41, 9.73], ["Ti", 11.28, 8.82, 5.79], ["Ti", 1.95, 9.98, 12.85], ["Ti", 4.68, 5.98, 1.53], ["Ti", 10.11, 11.33, 10.34], ["Ti", 7.76, 5.28, 0.39], ["Ti", 4.82, 10.14, 12.98], ["Ti", 6.73, 10.41, 8.79], ["Ti", 1.96, 2.35, 10.76], ["Ti", 4.38, 3.8, 10.12], ["Ti", 8.05, 12.45, 2.85], ["Ti", 8.87, 8.04, 3.84], ["Ti", 3.42, 1.36, 6.32], ["Ti", 9.35, 12.45, 0.21], ["Ir", 6.27, 1.3, 2.28], ["Ir", 1.81, 12.49, 9.92], ["Ir", 2.0, 5.79, 2.18], ["Ir", 5.92, 9.98, 6.51], ["Ir", 6.05, 7.5, 12.88], ["Ir", 0.19, 8.54, 11.79], ["Ir", 11.98, 12.41, 8.98], ["Ir", 7.95, 0.55, 11.43], ["Ir", 7.05, 7.79, 8.13], ["Ir", 8.8, 6.95, 6.12], ["Ir", 11.28, 9.5, 8.29], ["Ir", 2.26, 12.39, 7.2], ["Ir", 0.94, 12.23, 12.99], ["Ir", 8.79, 4.08, 2.65], ["Ir", 12.66, 0.13, 6.29], ["Ir", 3.39, 8.09, 0.77], ["Ir", 9.51, 10.69, 4.59], ["Ir", 2.4, 3.33, 8.33], ["Ir", 8.03, 12.48, 8.73], ["Ir", 4.46, 10.57, 10.49], ["Ir", 3.46, 7.03, 6.1], ["Ir", 7.11, 6.55, 2.63], ["Ir", 2.14, 2.3, 4.22], ["Ir", 7.5, 3.51, 6.74], ["Ir", 6.06, 0.37, 4.82], ["Ir", 10.05, 6.08, 12.48], ["Ir", 1.39, 0.35, 2.43], ["Ir", 8.68, 9.31, 9.86], ["Ir", 5.26, 1.74, 11.41], ["Ir", 9.59, 9.81, 12.48], ["Ir", 2.35, 10.05, 8.76], ["Ir", 4.6, 9.48, 4.28], ["Ir", 1.18, 5.59, 6.78], ["Ir", 0.68, 9.67, 4.51], ["Ir", 3.45, 12.12, 1.08], ["Ir", 10.4, 1.63, 12.37], ["Ir", 5.09, 3.96, 0.15], ["Ir", 12.02, 4.3, 5.85], ["Ir", 11.55, 3.99, 3.03], ["Ir", 5.37, 6.31, 9.59], ["Ir", 11.57, 8.36, 3.15], ["Ir", 11.86, 2.43, 9.93], ["Ir", 9.49, 3.12, 8.72], ["Ir", 1.69, 1.75, 0.11], ["Ir", 1.86, 5.0, 10.76], ["Ir", 7.32, 10.53, 1.1], ["Ir", 4.93, 5.54, 4.14], ["Ir", 10.81, 12.39, 2.52], ["Ir", 5.01, 3.35, 7.72]]}, "run_times": ["melting and quenching, on the learned potential PET-MAD-XS, 3 runs (140 atoms): 689 to 1,012 s each on 4 vCPUs (AMD EPYC, Intel Xeon).", "relaxations with the learned potential PET-MAD, and not DFT, 3 runs (140 atoms): 26 to 34 s each on 4 vCPUs (Intel Xeon).", "PBEsol relaxation, in VASP, 6 runs (140 atoms): 760 to 5,461 s each on 32 vCPUs (AMD EPYC, Intel Xeon).", "r²SCAN single point with optical matrix elements, in VASP, 3 runs (140 atoms): 1,909 to 2,640 s each on 32 vCPUs (AMD EPYC, Intel Xeon).", "PBEsol single point with optical matrix elements, in VASP, 3 runs (140 atoms): 1,320 to 2,750 s each on 32 vCPUs (AMD EPYC).", "LDA single point with optical matrix elements, in VASP, 3 runs (140 atoms): 2,199 to 2,683 s each on 32 vCPUs (AMD EPYC)."]}